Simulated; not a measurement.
{"subject": "a clean grain boundary", "material": "Ru (hcp)", "boundary": "(31-44) twin boundary", "method": "Plane-wave PAW DFT in our DFT code, at 0 K, without vibrations or spin–orbit coupling. The cell is a periodic bicrystal of 84 atoms, with two equivalent boundaries about 12 Å apart. r²SCAN relaxed its atoms (to 0.01 eV/Å, from a shaken start in place of the program's test for saddles) and its third vector, with the other two held at r²SCAN's bulk lattice. The boundary's energy is the bicrystal's excess over the perfect crystal, on the same k-points in the plane. The work of separation is the energy to part one boundary into two faces in the same repeat, so it has no plastic work and no larger reconstruction. The faces are as the cut leaves them, and may keep part of the boundary. r²SCAN relaxed the faces on a coarser mesh, and their energy is on the bicrystal's. The values in PBEsol and RPBE are single points on r²SCAN's structures, scaled evenly to each method's own bulk volume. The bicrystal's mesh has 70 k-points, a Gaussian smearing of 0.15 eV is extrapolated to none, and the smooth cutoff's middle is 450 eV in r²SCAN, 450 eV in PBEsol and 450 eV in RPBE. The search for lower electronic states was on for these energies.", "search": "Potentials only proposed the structures. 663 trials, many with annealing, varied the grains' slide and the boundary's number of atoms, in repeats of up to 2 coincidence cells. Most ran on the learned potential NEP89, and the learned potential PET-MAD ranked the best. The first two searches, which were independent, ended on the same energy. r²SCAN relaxed 7 candidates, and this is the lowest that ended soundly, or the simplest within 0.003 J/m² plus 0.7% of it. The cut is the weakest that the potential found among 82 flat and wavy ones.", "lab_check": "This sort missed its lab check, of clean boundaries in metals. The median of three of our higher-energy boundaries stood for a polycrystal. The energies were measured hot, and ours are at 0 K. Works of separation are unchecked.", "our_tests": "These are of samples from all our crystals. Of 62 boundaries searched again, about three times as long and from other seeds, 4 fell by 3 to 5% in energy and no other by over 1%. In 30, grains 1.7 times as thick changed the energy by 1.3% on average (at most 6.5%), and the excess volume by 0.03 Å (10% of its mean). Relaxing 13 again, with no symmetry and the program's own tolerances and test for saddles, left 12 within 0.5%, while one grain of the other transformed. On six, VASP's r²SCAN was within 3% of our DFT code's in the work of separation, and in the energy within 4%, or 0.003 J/m² for a twin of 0.02.", "geometry": {"relation": "The upper grain is the lower one turned by 180° about the boundary's normal.", "disorientation_deg": 68, "lower_grain's_directions": {"x": "[11-2-3]"}, "r²SCAN_lattice_constants_A": [2.704, 2.704, 4.262], "in_series": ["twins by 180° about the boundary's normal"]}, "boundary_energy_J_m2": {"r²SCAN": 2.098, "PBEsol": 2.251, "RPBE": 1.923}, "work_of_separation_J_m2": {"r²SCAN": 4.65, "PBEsol": 4.93, "RPBE": 3.83}, "agreement": "The methods agree on the sign of the boundary's energy, and span 16% of r²SCAN's value. The methods agree on the sign of the work of separation, and span 24% of r²SCAN's value.", "r²SCAN_form": {"about": "A bond joins atoms within 3.24 Å. An atom is disturbed if its nearest shells, of twelve or more atoms, lie, as a root mean square, over a tenth of the shortest bond from their places in either grain. A hole's radius is the distance from its middle to the nearest nucleus. Counts are for one boundary.", "excess_volume_A3_per_A2": 0.3, "repeat_in_coincidence_cells": 1, "repeat's_area_A2": 48.7, "the_boundary's_plane_is": "no mirror or glide plane", "disturbed_atoms_per_nm2": 28.8, "net_bonds_missing_per_nm2": 18.5, "bonds_cut_in_separation_per_nm2": 39.0, "shortest_distances_A": {"bicrystal": {"Ru–Ru": 2.22}, "bulk": {"Ru–Ru": 2.64}}, "roomiest_hole's_radius_A": {"bicrystal": 2.25, "bulk": 1.89}}, "r²SCAN_sites": {"about": "The 12 most disturbed of the boundary's unlike sites, and then the bulk's.", "columns": ["element", "height_over_the_boundary_A", "in_each_repeat", "bonds", "shortest_bond_A", "mean_bond_A", "voronoi_volume_A3", "bader_charge_e"], "rows": [["Ru", -1.18, 1, 9, 2.22, 2.59, 14.1, 0.01], ["Ru", 1.04, 1, 9, 2.22, 2.58, 13.8, -0.02], ["Ru", -0.08, 1, 11, 2.6, 2.66, 13.9, -0.05], ["Ru", 1.11, 1, 10, 2.38, 2.64, 14.1, -0.02], ["Ru", -1.26, 1, 10, 2.38, 2.64, 14.2, 0.01], ["Ru", -0.05, 1, 10, 2.48, 2.58, 13.3, 0.0], ["Ru", -0.1, 1, 13, 2.63, 2.82, 15.3, -0.03], ["Ru", 1.29, 1, 11, 2.59, 2.69, 14.8, 0.0], ["Ru", -1.51, 1, 11, 2.56, 2.67, 14.3, -0.01], ["Ru", -1.66, 1, 11, 2.57, 2.71, 15.0, 0.01], ["Ru", 1.48, 1, 11, 2.59, 2.72, 15.3, 0.01], ["Ru", -0.32, 1, 12, 2.59, 2.82, 15.7, 0.01], ["Ru", "bulk", null, 12, 2.64, 2.67, 13.5, 0.0]]}, "r²SCAN_other_forms": [{"repeat_in_coincidence_cells": 2, "boundary_energy_J_m2": 2.201, "excess_volume_A3_per_A2": 0.32}, {"repeat_in_coincidence_cells": 1, "boundary_energy_J_m2": 2.267, "excess_volume_A3_per_A2": 0.32}], "r²SCAN_structure": {"about": "The relaxed bicrystal, in Cartesian Å. One boundary lies at z = 11.95, and the other at about 0.", "cell": [[5.048, 0.0, 0.0], [1.449, 9.642, 0.0], [0.0, 0.0, 23.899]], "atoms": ["Ru 1.62 6.35 1.04", "Ru 4.14 5.56 1.11", "Ru 2.33 8.87 1.29", "Ru 4.84 8.12 1.48", "Ru 1.68 1.86 1.94", "Ru 4.17 1.01 2.18", "Ru 2.32 4.30 2.41", "Ru 4.84 3.56 2.57", "Ru 3.09 6.91 3.07", "Ru 5.57 6.11 3.31", "Ru 3.76 9.42 3.53", "Ru 6.27 8.66 3.73", "Ru 3.08 2.33 4.15", "Ru 0.56 1.57 4.33", "Ru 3.77 4.86 4.68", "Ru 1.25 4.10 4.84", "Ru 4.52 7.43 5.28", "Ru 2.00 6.66 5.46", "Ru 3.79 0.32 5.81", "Ru 2.71 9.20 5.98", "Ru 4.51 2.87 6.33", "Ru 1.99 2.10 6.52", "Ru 5.24 5.42 6.94", "Ru 2.72 4.67 7.11", "Ru 5.95 7.95 7.47", "Ru 3.43 7.19 7.65", "Ru 0.23 0.86 8.03", "Ru 2.73 0.10 8.24", "Ru 0.91 3.42 8.49", "Ru 3.40 2.63 8.71", "Ru 1.66 5.95 9.22", "Ru 4.17 5.21 9.41", "Ru 2.36 8.49 9.64", "Ru 4.85 7.68 9.88", "Ru 1.66 1.42 10.29", "Ru 4.18 0.66 10.44", "Ru 2.32 3.93 10.69", "Ru 4.86 3.13 10.77", "Ru 3.12 6.49 11.63", "Ru 5.63 5.76 11.85", "Ru 3.83 9.08 11.87", "Ru 1.31 8.32 11.90", "Ru 4.88 3.30 12.99", "Ru 2.36 4.08 13.06", "Ru 4.16 0.77 13.24", "Ru 1.66 1.52 13.43", "Ru 4.82 7.78 13.89", "Ru 2.33 8.63 14.13", "Ru 4.18 5.34 14.36", "Ru 1.66 6.08 14.52", "Ru 3.41 2.73 15.02", "Ru 0.92 3.53 15.26", "Ru 2.73 0.22 15.48", "Ru 0.23 0.98 15.68", "Ru 3.41 7.31 16.10", "Ru 5.93 8.07 16.28", "Ru 2.73 4.78 16.63", "Ru 5.25 5.54 16.79", "Ru 1.98 2.21 17.22", "Ru 4.50 2.98 17.41", "Ru 2.71 9.32 17.75", "Ru 3.78 0.45 17.93", "Ru 1.99 6.78 18.28", "Ru 4.51 7.54 18.47", "Ru 1.25 4.22 18.89", "Ru 3.77 4.98 19.06", "Ru 0.55 1.69 19.42", "Ru 3.07 2.45 19.60", "Ru 6.27 8.78 19.98", "Ru 3.76 9.54 20.19", "Ru 5.59 6.22 20.43", "Ru 3.10 7.02 20.66", "Ru 4.83 3.69 21.17", "Ru 2.33 4.44 21.36", "Ru 4.14 1.16 21.59", "Ru 1.65 1.96 21.83", "Ru 4.84 8.22 22.24", "Ru 2.32 8.99 22.39", "Ru 4.18 5.71 22.64", "Ru 1.64 6.51 22.72", "Ru 3.38 3.16 23.58", "Ru 0.86 3.88 23.80", "Ru 2.67 0.56 23.82", "Ru 5.19 1.32 23.84"]}, "run_times": ["search for the boundary's low forms, on the learned potential NEP89 (in LAMMPS) and the learned potential PET-MAD, 2 runs: 336 to 372 s each on 16 vCPUs (AMD EPYC, Intel Xeon).", "r²SCAN relaxation of the bulk, in our DFT code (2 atoms): 21 s on 16 vCPUs (AMD EPYC).", "r²SCAN relaxation of one form of the boundary, with single points of it and of the perfect crystal, in our DFT code, 6 runs (84 to 88 atoms): 561 to 812 s each on 16 vCPUs (AMD EPYC).", "r²SCAN relaxation of one form of the boundary, with single points of it and of the perfect crystal, in our DFT code (174 atoms): 959 s on 32 vCPUs (AMD EPYC).", "r²SCAN single points of the bicrystal and the perfect crystal, in our DFT code, 2 runs (84 to 86 atoms): 1,229 to 1,275 s each on 16 vCPUs (AMD EPYC).", "search for the weakest cut, on the learned potential PET-MAD (84 atoms): 109 s on 16 vCPUs (AMD EPYC).", "r²SCAN relaxation and single point of the cleaved cell, in our DFT code (84 atoms): 4,728 s on 16 vCPUs (AMD EPYC).", "PBEsol relaxation of the bulk, in our DFT code (2 atoms): 17 s on 16 vCPUs (AMD EPYC).", "PBEsol single points of the bicrystal and the perfect crystal, in our DFT code (84 atoms): 605 s on 16 vCPUs (AMD EPYC).", "PBEsol single point of the cleaved cell, in our DFT code (84 atoms): 916 s on 16 vCPUs (AMD EPYC).", "RPBE relaxation of the bulk, in our DFT code (2 atoms): 17 s on 16 vCPUs (AMD EPYC).", "RPBE single points of the bicrystal and the perfect crystal, in our DFT code (84 atoms): 641 s on 16 vCPUs (AMD EPYC).", "RPBE single point of the cleaved cell, in our DFT code (84 atoms): 857 s on 16 vCPUs (AMD EPYC).", "r²SCAN single points of the bicrystal and the perfect crystal, in our DFT code (174 atoms): 4,152 s on 32 vCPUs (AMD EPYC)."]}